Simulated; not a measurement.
{"formula": "Sr3MnSnO7", "space_group": "I4mm", "property": "band gap", "method": {"name": "HSE06, without phonons or spin–orbit coupling, but for the values that name the coupling", "program": "dft", "known_error": "In our tests on 44 magnetic insulators of 3d metals, HSE06 missed the measured gap, mostly an edge of absorption, by 0.7 eV on average, and was usually too wide."}, "notes": ["Whether the gap is direct is judged in the zone of the magnetic cell, which is twice as large as the crystal's primitive cell and folds its bands.", "That is with the moments along c, and is only an estimate, since a magnet's band edges may be other states in the two methods.", "The remaining notes are on the crystal's structure and ground state.", "r²SCAN+U can choose the wrong magnetic order, or give one to a crystal that really has none."], "structure": {"cell": {"a": 3.942, "c": 20.384}, "sites": [["Sr", "2a", 0, 0, 0], ["Sr", "2a", 0, 0, 0.1751], ["Sr", "2a", 0, 0, 0.3698], ["Mn", "2a", 0, 0, 0.5825], ["Sn", "2a", 0, 0, 0.7781], ["O", "2a", 0, 0, 0.4907], ["O", "2a", 0, 0, 0.6758], ["O", "2a", 0, 0, 0.8802], ["O", "4b", 0, 0.5, 0.0842], ["O", "4b", 0, 0.5, 0.277]], "relaxed_in": "r²SCAN+U (U = 1.7 eV on Mn)", "starting_structure": "a calculated one, made by putting other elements into a structure from the Materials Project or the Crystallography Open Database and relaxing it with the learned potential PET-OMat"}, "values": {"band_gap_eV": 1.8, "gap_type": "direct", "least_direct_gap_eV": 1.8, "band_gap_with_spin_orbit_eV": 1.8, "sizes_of_the_largest_moments_within_atomic_spheres_μB": {"Mn": 2.61}}, "ground_state": {"method": "r²SCAN+U", "program": "dft", "energy_above_hull_meV_per_atom": 47, "band_gap_eV": 0.72, "band_gap_with_spin_orbit_eV": 0.72, "magnetic_order": "antiferromagnetic"}, "notes_on_the_results": {"notes": ["Spin–orbit coupling doesn't change the gap in r²SCAN+U on this structure, and so is taken not to change HSE06's."]}, "run_times": {"this_property": ["HSE06 single point with band energies (24 atoms, 20 k-points, bands at 6 k-points, spin-polarised): 77 s on 16 vCPUs (AMD EPYC)."]}}